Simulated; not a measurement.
{"formula": "RbMnF4", "space_group": "P2_1/c", "property": "magnetic ground state among collinear orders", "method": {"name": "r²SCAN+U (U = 1.7 eV on Mn)", "program": "dft", "known_error": "On oxides and halides with a U in our tests, it told rightly whether a magnet has a net moment or is an antiferromagnet in 158 of 184, missed measured ordered moments by 0.3 μB on average, and gave an order to 10 of 11 that really have none. Its competing phases and elements may have used one too. Put on one zero, their energies agreed within 0.13 meV per atom in nine of ten, but about one magnetic run in fifty ended in another state."}, "notes": ["The moments are spins alone, and a site's is that within a sphere whose radius is about 0.4 of its atom's shortest bond.", "A label such as Mn1 counts that element's sites, in the structure's order.", "In our tests on five chlorides and bromides, the gap in r²SCAN with a U was up to 1.5 eV too narrow. We have tested no fluoride, whose gap may be several eV too narrow."], "caution": "Some of these results are doubtful; see the notes after them.", "structure": {"cell": {"a": 6.018, "b": 7.799, "c": 7.845, "beta": 90.85}, "sites": [["Rb", "4e", 0.4819, 0.2051, 0.247], ["Mn", "2a", 0, 0, 0], ["Mn", "2c", 0, 0, 0.5], ["F", "4e", 0.08, 0.515, 0.2329], ["F", "4e", 0.0997, 0.2305, 0.0014], ["F", "4e", 0.2857, 0.5533, 0.9473], ["F", "4e", 0.2848, 0.5668, 0.5461]], "relaxed_in": "r²SCAN+U (U = 1.7 eV on Mn)", "starting_structure": "a measured one from the Crystallography Open Database"}, "values": {"magnetic_order": "ferromagnetic", "kind_of_order_is_decided_in_this_method": false, "net_moment_μB_per_formula_unit": 4.0, "magnetisation_T": 0.51, "site_moments_μB": {"Mn1": 3.27, "Mn2": 3.27, "F1": 0.04, "F2": 0.04}, "list_of_orders": [{"order": "parallel spins", "energy_meV_per_magnetic_atom": 0}, {"order": "spins opposed in none of the Mn1–Mn2 pairs at 3.90 Å, none at 3.92 Å and all of the Mn1–Mn1 pairs at 6.02 Å", "energy_meV_per_magnetic_atom": 0.1}, {"order": "spins opposed in half of the Mn1–Mn2 pairs at 3.90 Å, none at 3.92 Å and none of the Mn1–Mn1 pairs at 6.02 Å", "energy_meV_per_magnetic_atom": 4.7}, {"order": "spins opposed in all of the Mn1–Mn2 pairs at 3.90 Å, all at 3.92 Å and none of the Mn1–Mn1 pairs at 6.02 Å", "energy_meV_per_magnetic_atom": 22}]}, "measured": ["The measured magnetic order is antiferromagnetic, down to 1.5 K, by neutron diffraction, on a powder (quoted by Moron et al., Physical Review B, 1995).", "A real order can be non-collinear, or repeat over a longer distance than any of the few arrangements that are calculated."], "ground_state": {"method": "r²SCAN+U", "program": "dft", "energy_above_hull_meV_per_atom": 0}, "notes_on_the_results": {"notes": ["By their coarse meshes of k-points, the list's energies can be several meV off.", "The magnetic order is undecided, since the lowest states are too close to rank with confidence. One of them has opposed spins and no net moment, and the values are for another. The pairs that F bridges at over 140° are Mn–F–Mn at 3.90 Å (146°) and 3.92 Å (152°).", "This is the lowest state found from 20 collinear starts. The list's distances and energies, per Mn, are from rougher runs with fewer k-points, on the structure relaxed from parallel spins. With the full k-points, and relaxed only where that promised a gain, the best other state lies 0.1 meV per Mn higher. The list leaves out further states, from +4.8 up.", "The electrons with a U may settle in several states, and this is the lowest that a search found in this cell."]}}